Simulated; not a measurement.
{"formula": "Ba4Ru3O10", "space_group": "Cmce", "property": "the elastic constants, and the bulk, shear and Young's moduli, in HSE06+D3", "method": {"name": "small strains in HSE06, starting from the crystal as relaxed in HSE06+D3", "program": "dft", "run_in": "HSE06+D3", "as_run": ["The DFT code strained the relaxed crystal in HSE06+D3. Its stresses aren't corrected for its coarse k-mesh, since we make no such correction for a magnetic insulator."], "in_general": "The crystal is relaxed in HSE06, with D3 dispersion if its ground state is in HSE06+D3 or has layers, chains or molecules, and strained slightly along each independent direction, in its magnetic order. Each cell's atoms are relaxed on a coarse k-mesh, and r²SCAN's change of stress on a fine one corrects for that, except in magnetic, correlated or nearly gapless insulators. The moduli are Hill's means at 0 K. The DFT code relaxes the crystal and each strained cell's atoms, and gives the stresses. Our own scripts combine them and fit the constants."}, "notes": ["The DFT code strained the relaxed crystal in HSE06+D3. Its stresses aren't corrected for its coarse k-mesh, since we make no such correction for a magnetic insulator."], "structure": {"cell": {"a": 5.714, "b": 13.097, "c": 12.897}, "sites": [["Ba", "8f", 0, 0.036, 0.3627], ["Ba", "8f", 0, 0.2381, 0.1113], ["Ru", "4a", 0, 0, 0], ["Ru", "8f", 0, 0.1233, 0.8518], ["O", "8e", 0.25, 0.3787, 0.25], ["O", "8f", 0, 0.0343, 0.1542], ["O", "8f", 0, 0.2328, 0.3537], ["O", "16g", 0.2326, 0.1124, 0.9637]], "relaxed_in": "HSE06+D3", "starting_structure": "a calculated one from the Materials Project"}, "values": {"bulk_modulus_in_HSE06+D3_in_GPa": 118, "shear_modulus_in_HSE06+D3_in_GPa": 55, "Young's_modulus_in_HSE06+D3_in_GPa": 143}, "notes_on_the_results": {"notes": ["Elastic constants in GPa (atoms relaxed under strains of about 1%, x along a and y in the plane of a and b): C₁₁ = 202, C₁₂ = 80.5, C₁₃ = 74.1, C₂₂ = 209, C₂₃ = 82.8, C₃₃ = 182, C₄₄ = 57.1, C₅₅ = 52.4, C₆₆ = 49.0.", "A polycrystal, by Hill's mean: bulk modulus 118 GPa, shear modulus 55.2 GPa, Young's modulus 143 GPa, Poisson's ratio 0.30."]}, "run_times": {"this_calculation": ["HSE06+D3 relaxation in a fixed cell for the elastic constants, 7 runs (34 atoms, 12 k-points, spin-polarised): from 2.0 min to 6.7 min (both of those: 7 steps) on 16 vCPUs, summing to 25 min."]}}